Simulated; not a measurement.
{"formula": "Na6CdCl8", "space_group": "Fm-3m", "property": "point defect", "of": {"defect": "Ag on Cd's site"}, "method": {"name": "r²SCAN supercell at one k-point, searched from several starting structures in PBEsol, corrected for its size, and set against HSE06's band edges", "program": "VASP 6.6.1, with our DFT code for the band edges and the permittivity, and pydefect 0.10.1 for the correction", "known_error": "Twenty-four acceptors' levels were 0.26 eV from measured ones on average, and mostly too deep; formation energies were 0.5 eV off for Schottky and Frenkel pairs, nearly all in halides, and a like calculation of neutral oxygen vacancies was 0.8 eV off."}, "notes": ["The remaining notes are on the crystal's structure and ground state.", "The gap of a halide in r²SCAN is typically 25 to 35% too narrow, by our tests."], "caution": "Some of these results are doubtful; see the notes after them.", "structure": {"cell": {"a": 11.217}, "sites": [["Na", "24d", 0, 0.25, 0.25], ["Cd", "4a", 0, 0, 0], ["Cl", "8c", 0.25, 0.25, 0.25], ["Cl", "24e", 0.2361, 0, 0]], "relaxed_in": "r²SCAN", "starting_structure": "a calculated one from the Materials Project"}, "values": {"host_band_gap_eV": 5.6, "stable_charges": [1, 0, -1], "further_charges_may_be_stable": true, "transition_levels": [{"charges": "+1/0", "above_valence_band_eV": 0.98, "below_conduction_band_eV": 4.62}, {"charges": "0/-1", "above_valence_band_eV": 2.27, "below_conduction_band_eV": 3.32}], "formation_energy_with_fermi_level_at_valence_band_top_eV": {"+2": 0.71, "+1": 0.05, "0": 1.03, "-1": 3.3, "-2": 9.28, "-3": null}, "formation_energy_with_fermi_level_in_mid_gap_eV": 0.5, "growth_for_these_energies": {"favours_the_defect": "most", "chemical_potentials_from_elements_at_0_K_eV": {"Ag": -0.08, "Cd": -1.83}, "in_equilibrium_with": ["Cl₂ gas at 1000 K and 1 bar", "solid NaCl from the Materials Project", "solid AgCl from the Materials Project"]}, "unpaired_electrons": {"+1": 2, "0": 1, "-1": 0}, "capture_of_a_carrier": {"charge_before": 0, "captures": "electron", "zero_phonon_line_eV": 3.32, "relaxation_energy_eV": null, "mean_phonon_energy_meV": null, "huang_rhys_factor": null, "classical_barrier_to_nonradiative_capture_eV": null, "emission_peak_if_radiative_eV": null, "emission_width_at_300_K_eV": null}}, "ground_state": {"method": "r²SCAN", "program": "our DFT code", "energy_above_hull_meV_per_atom": 0, "magnetic_order": "none"}, "notes_on_the_results": {"notes": ["Charges from +3 to −3 were calculated, in a supercell of 60 atoms whose images lie 11.2 Å apart. There, at one mean-value k-point, away from Γ, VASP relaxed 23 defect structures with PBEsol, and then, with r²SCAN, the best at each charge that the defect held. A relaxation stops, often at its first step in the second functional, once it is predicted to gain under 4 meV more in the first or 8 meV in the second, and that gain is counted. One that runs out of steps may have up to 50 meV left. The size correction (after Kumagai and Oba) uses a static permittivity of 5.4.", "Aligned by the mean electrostatic potential, HSE06's valence-band top lies 0.55 eV below r²SCAN's, and its conduction-band bottom 0.19 eV above r²SCAN's, whose gap is 4.86 eV with the supercell's settings. Unless it is said below, a deep level stays put while those edges move, so its depth changes by that edge's shift.", "At a charge of −1, it has 6 Cl at 2.81 Å, where Cd had 6 Cl at 2.65 Å. At a charge of 0, with one unpaired electron and 44% of the atoms' spin on one Ag, it has 6 Cl at 2.50 to 2.87 Å, where Cd had 6 Cl at 2.65 Å. At a charge of +1, with two unpaired electrons and 34% of the atoms' spin on one Ag, it has 6 Cl at 2.53 Å, where Cd had 6 Cl at 2.65 Å.", "At a charge of −3 it or the atoms near it can rearrange, but the best such structure that was found didn't come out stable: it has 6 Cl at 2.70 to 2.90 Å, where Cd had 6 Cl at 2.65 Å.", "At a charge of 0 the defect can capture an electron from the conduction-band bottom, which frees 3.32 eV. The energy that the atoms then give to phonons is too sensitive to the small forces that were left on the initial structure, so it isn't given, and nor is what follows from it. Any error in HSE06's gap passes into these energies. Transitions within Ag's own d or f shells weren't calculated. The electron is taken from its band's edge, though by this method it first traps itself in this crystal, by 0.87 eV, which would lower the zero-phonon line by as much.", "Where Ag has a partly filled d or f shell, its levels are less sure, since r²SCAN misplaces such a shell. At a charge of +2 a state with three unpaired electrons lay lowest in PBEsol, but had some of its charge in a band. So the one that was kept, with one unpaired electron, may be an excited state, and that charge more stable than it seems.", "Where this defect's charge is −2 or −3, an atom has left its site, or a carrier lies some way off, so the defect has no clear centre. The size correction's point charge is then put at whichever of several places, among the defect's parts, makes the correction largest. One point charge describes so extended a defect only roughly, so those energies and their levels are less sure.", "These numbers aren't settled, and are only for information. With the Fermi level at the valence-band top, the formation energy came out at 0.98 eV at a charge of +3.", "Cl₂ is taken as no richer than at 1000 K and 1 bar, and all else is at 0 K. With the Fermi level near enough to the conduction-band bottom its energy is below zero, so it would form until it had pushed the Fermi level back.", "At a charge of +2, where it isn't stable, the last carriers may be the band's own, which only so small a cell holds near the defect. The size correction reaches 2.2 eV, so the energy at a charge of −3 is less sure. Each charge's spin was chosen at a k-point that splits degenerate levels, and in PBEsol unless another came close there, so a higher one may be the true one. Only the nearest neighbours are listed, so longer bonds may be left out. HSE06 often makes so wide a gap too narrow, by a few tenths of an eV or, in the widest, by over 2 eV, so levels may lie further from one edge or both than is given, and one just inside the true gap may be missed. The edges' error also passes into the formation energies of charged states, and of those with a shallow or localised carrier.", "At one or more charges, the potentials at the distant atoms, on which the correction for the supercell's size is aligned, disagree among themselves. So that correction is unusually uncertain there, and the values that it's likeliest to spoil aren't given."]}, "run_times": {"this_property": ["Our DFT code, r²SCAN single point (15 atoms, 3×3×3 k-mesh): 8 s on 4 vCPUs (AMD EPYC).", "Our DFT code, HSE06 single point (15 atoms, 16 k-points): 18 s on 16 vCPUs (AMD EPYC).", "Our DFT code, r²SCAN single point with band energies (15 atoms, 4×4×4 k-mesh, bands at 4 k-points): 8 s on 4 vCPUs (AMD EPYC).", "Our DFT code, r²SCAN DFPT Γ-point phonons, permittivity and Born charges with their ground state (15 atoms, 3×3×3 k-mesh, further k-points of its own for the field's response): 25 s on 16 vCPUs (AMD EPYC).", "pydefect, finite-size charge corrections, 29 runs: 2 to 3 s each on 4 vCPUs, summing to 68 s.", "Its runs, timed or not, include those on the perfect crystal, and any on an element, but not those behind its hull of competing phases."]}}